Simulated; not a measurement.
{"formula": "CdSe", "space_group": "F-43m", "property": "relaxed structure and formation energy", "method": {"name": "r²SCAN+rVV10", "program": "dft", "known_error": "On compounds with a large volume per atom in our tests, it missed measured formation enthalpies by 0.06 eV per atom and volumes by 1.7% on average. Its competing phases and elements may have used one too. Put on one zero, their energies agreed within 0.13 meV per atom in nine of ten, but about one magnetic run in fifty ended in another state."}, "notes": ["A learned potential took the relaxation's first steps, and DFT finished it. No distortion of lower symmetry was looked for, except any that an order of spins or orbitals brings, so the crystal may be unstable against one.", "The hull is built from a list of measured and predicted phases of these elements, in the same method. Most of those were relaxed by a learned potential and then loosely by DFT, which in a few left the potential's cell as it was.", "The formation energy is relative to hcp Cd and trigonal Se."], "caution": "Some of these results are doubtful; see the notes after them.", "values": {"formation_energy_eV_per_atom": -0.726, "energy_above_hull_meV_per_atom": 0, "cohesive_energy_eV_per_atom": 2.74, "band_gap_eV": 1.02, "gap_is_direct": true, "least_direct_gap_eV": 1.02, "density_g_per_cm3": 5.6, "volume_Å3_per_atom": 28.39, "magnetic_order": "none", "dimensions_of_bonding": 3, "is_polar": false, "nearest_neighbours_Å": {"Cd–Se": 2.64}, "neighbours": {"Cd": "4 Se at 2.64 Å [CdSe₄ tetrahedron]", "Se": "4 Cd at 2.64 Å"}, "lowest_mixture_of_other_formulas": [{"formula": "CdSe2", "space_group": "Pa-3", "share_of_atoms": 0.75, "formation_energy_eV_per_atom": -0.466, "structure_is_from": "the Materials Project"}, {"formula": "Cd", "share_of_atoms": 0.25}], "energy_above_that_mixture_meV_per_atom": -376}, "measured": ["The measured band gap is 1.75 eV, at 10 K, on a film, taken here to be of the form with space group F-43m (Samarth et al., Applied Physics Letters, 1989).", "The measured binding energy of the exciton is 0.016 eV, below 200 K, from the photoluminescence's thermal quenching, on a film (Chia et al., Journal of Luminescence, 2008).", "A measured gap includes the effects of vibrations and of spin–orbit coupling, which usually narrow it, and an optical one is lower again by the exciton's binding. Where the gap is indirect, a value that isn't said to be direct or indirect may be the lowest direct gap.", "Measured: band gap 1.7 eV (zincblende, 300 K).", "Measured: band gap 1.7 eV (sphalerite, 300 K, direct).", "Measured on CdSe (P63mc): cohesive energy 2.46 eV per atom (Born-Haber cycle).", "Measured on CdSe (P63mc): cohesive energy 2.51 eV per atom (heats of formation).", "Measured: density 5.66 g/cm³ (zinc blende).", "Measured: density 5.74 g/cm³ (zincblende, 300 K).", "Measured: density 5.57 g/cm³ (sphalerite).", "Measured on CdSe (P63mc): formation enthalpy -144.8 kJ/mol, or -0.7504 eV/atom.", "Measured on CdSe (α (hexagonal), P63mc): formation enthalpy -136 kJ/mol (298 K).", "Measured on CdSe (α, P63mc): formation enthalpy -147.7 kJ/mol (298.15 K, second-law evaluation, Knudsen effusion vapour pressure).", "Measured on CdSe (P63mc): volume 28.05 Å³/atom (diffraction)."], "structure": {"cell": {"a": 6.101}, "sites": [["Cd", "4a", 0, 0, 0], ["Se", "4c", 0.25, 0.25, 0.25]], "relaxed_in": "r²SCAN+rVV10", "before_relaxation": {"source": "a calculated one from the Materials Project", "space_group": "F-43m", "cell": {"a": 6.141}, "sites": [["Cd", "4a", 0, 0, 0], ["Se", "4c", 0.25, 0.25, 0.25]]}}, "notes_on_the_results": {"notes": ["Through its 4 Se, Cd shares corners with 12 Cd (Cd–Se–Cd 109°).", "Another structure of this formula, a measured one (COD 9016056) in space group P6_3mc, is level with the crystal, and has nearly the same volume.", "The relaxed crystal is itself among the listed phases, one from the Materials Project, and the Materials Project or the COD lists a sample in its space group.", "No moments survive from a start with parallel spins.", "The band gap is direct, at Γ.", "At its size, the gap in r²SCAN+rVV10 is typically 20 to 40% too narrow, by our tests, and can be under half the real one."]}, "run_times": {"relaxation_and_ground_state": ["r²SCAN+rVV10 single point, 2 runs (2 atoms): 4 s (9×9×9 k-mesh) and 5 s (6×6×6 k-mesh, spin-polarised) on 4 vCPUs (Intel Xeon).", "r²SCAN+rVV10 relaxation (2 atoms, 7×7×7 k-mesh, 4 steps): 5 s on 4 vCPUs (Intel Xeon).", "r²SCAN+rVV10 single point with band energies, 2 runs (2 atoms, 6×6×6 k-mesh): 4 s (bands at 45 k-points) and 4 s (bands at 2 k-points) on 4 vCPUs (Intel Xeon).", "Together these used 88 vCPU-seconds."]}}